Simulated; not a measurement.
{"formula": "Sr2CaPd4Sb3", "space_group": "P-4m2", "property": "Bader charges", "method": {"name": "r²SCAN, with Bader's analysis of the density", "program": "our DFT code", "known_error": "In our tests on over 100 crystals, our DFT code's and VASP's mean charges of an element differed by 0.01 e in the median, and by about 0.3 e at most, in perchlorates, where our DFT code's match a calculation with all the electrons."}, "notes": ["Sites are numbered by element in the order of the structure's list, and are given only where an element's atoms differ by 0.05 e or more.", "A Bader charge is not an oxidation state: in a salt it's usually smaller, and in an alloy it also counts how the atoms share the space.", "Our own script averages the atoms' charges, and gives any maximum of the density on a bond between two like atoms of a non-metal or metalloid to those atoms.", "Electrons between the atoms, as in an electride, count as an atom's unless the density has a maximum there.", "The values leave out spin–orbit coupling."], "values": {"mean_charges_e": {"Sr": 1.42, "Ca": 1.32, "Pd": -0.79, "Sb": -0.34}, "charges_of_unlike_sites_e": {"Pd1": -0.58, "Pd2": -0.58, "Pd3": -0.99, "Sb1": -0.69, "Sb2": -0.16}, "mean_basin_volumes_Å3": {"Sr": 20.1, "Ca": 13.9, "Pd": 24.8, "Sb": 28.7}}, "structure": {"cell": {"a": 4.623, "c": 11.198}, "sites": [["Sr", "2g", 0, 0.5, 0.2736], ["Ca", "1a", 0, 0, 0], ["Pd", "1c", 0.5, 0.5, 0.5], ["Pd", "1d", 0, 0, 0.5], ["Pd", "2g", 0, 0.5, 0.8572], ["Sb", "1b", 0.5, 0.5, 0], ["Sb", "2g", 0, 0.5, 0.6243]], "relaxed_in": "r²SCAN", "starting_structure": "a calculated one from the Alexandria database"}, "ground_state": {"method": "r²SCAN", "program": "our DFT code", "energy_above_hull_meV_per_atom": 47, "magnetic_order": "none"}, "run_times": {"this_property": ["Our DFT code, r²SCAN single point with Bader charges (10 atoms, 384 k-points): 51 s on 4 vCPUs (AMD EPYC)."]}}